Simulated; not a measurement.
{"formula": "Ti4Mn3Ru", "space_group": "Pmmm", "property": "relaxed structure and formation energy", "method": {"name": "r²SCAN", "program": "dft", "known_error": "On magnetic metals in our tests, it missed measured formation enthalpies by 0.08 eV per atom and volumes by 2% on average. Its competing phases and elements may have used any of our builds. Put on one zero, their energies agreed within 0.13 meV per atom in nine of ten, but about one magnetic run in fifty ended in another state."}, "notes": ["A learned potential took the relaxation's first steps, and DFT finished it. No distortion of lower symmetry was looked for, except any that an order of spins or orbitals brings, so the crystal may be unstable against one.", "The hull is built from a list of measured and predicted phases of these elements, in the same method. Most of those were relaxed by a learned potential and then loosely by DFT, which in a few left the potential's cell as it was.", "In our tests the cohesive energies of 22 transition metals missed by 0.4 eV per atom on average, and a compound carries its elements' errors in proportion.", "The states at the Fermi level are averaged over about 0.1 eV.", "A label such as Ti1 counts that element's sites, in the structure's order.", "The formation energy is relative to ω-Ti (lower in r²SCAN than its usual form), antiferromagnetic δ-Mn (lower in r²SCAN than its usual form) and hcp Ru.", "r²SCAN can give a metal moments that are too large, or that the real one lacks, and can choose the wrong order."], "structure": {"cell": {"a": 3.04, "b": 4.278, "c": 8.601}, "sites": [["Ti", "1a", 0, 0, 0], ["Ti", "1c", 0, 0, 0.5], ["Ti", "2r", 0, 0.5, 0.2498], ["Mn", "1f", 0.5, 0.5, 0], ["Mn", "2s", 0.5, 0, 0.2437], ["Ru", "1h", 0.5, 0.5, 0.5]], "relaxed_in": "r²SCAN", "before_relaxation": {"source": "a calculated one from the Alexandria database", "space_group": "Pmmm", "cell": {"a": 3.022, "b": 4.266, "c": 8.486}, "sites": [["Ti", "1a", 0, 0, 0], ["Ti", "1c", 0, 0, 0.5], ["Ti", "2r", 0, 0.5, 0.2435], ["Mn", "1f", 0.5, 0.5, 0], ["Mn", "2s", 0.5, 0, 0.2454], ["Ru", "1h", 0.5, 0.5, 0.5]]}}, "values": {"formation_energy_eV_per_atom": -0.305, "energy_above_hull_meV_per_atom": 1, "cohesive_energy_eV_per_atom": 4.65, "band_gap_eV": 0.0, "states_at_fermi_level_per_eV_per_atom": 0.65, "unenhanced_sommerfeld_coefficient_mJ_per_K2_per_mol_of_atoms": 1.53, "density_g_per_cm3": 6.79, "volume_Å3_per_atom": 13.98, "magnetic_order": "ferrimagnetic", "kind_of_order_is_decided_in_this_method": true, "net_moment_μB_per_formula_unit": 2.61, "dimensions_of_bonding": 3, "is_polar": false, "nearest_neighbours_Å": {"Ti–Mn": 2.59, "Ti–Ru": 2.62}, "neighbours": {"Ti1": "8 Mn (4 at 2.59 and 4 at 2.62 Å) and 6 Ti (4 at 3.03 and 2 at 3.04 Å)", "Ti2": "4 Ru at 2.62 Å, 4 Mn at 2.68 Å and 6 Ti (4 at 3.03 and 2 at 3.04 Å)", "Ti3": "6 Mn (4 at 2.62 and 2 at 2.63 Å), 2 Ru at 2.63 Å and 6 Ti (4 at 3.03 and 2 at 3.04 Å)", "Mn1": "8 Ti (4 at 2.62 and 4 at 2.63 Å) and 6 Mn (4 at 2.99 and 2 at 3.04 Å)", "Mn2": "8 Ti (2 at 2.59, 4 at 2.62 and 2 at 2.68 Å), 4 Mn (2 at 2.99 and 2 at 3.04 Å) and 2 Ru at 3.07 Å", "Ru": "8 Ti (4 at 2.62 and 4 at 2.63 Å), 2 Ru at 3.04 Å and 4 Mn at 3.07 Å"}, "lowest_mixture_of_other_formulas": [{"formula": "Ti3Mn2Ru", "space_group": "P4/mmm", "share_of_atoms": 0.75, "formation_energy_eV_per_atom": -0.368, "structure_is_from": "Alexandria"}, {"formula": "TiMn", "space_group": "Pm-3m", "share_of_atoms": 0.25, "formation_energy_eV_per_atom": -0.124, "structure_is_by_analogy": true}], "energy_above_that_mixture_meV_per_atom": 1}, "notes_on_the_results": {"notes": ["Another structure of this formula, one built by analogy with a form of Ti₄Mn₃Fe, in space group P4/mmm, lies 2 meV per atom below the crystal, which counts as a tie, and has nearly the same volume."]}, "run_times": {"relaxation_and_ground_state": ["The learned potential PET-OMat, first guess at the structure, which DFT may not use (8 atoms): 8 s on 4 vCPUs (Intel Xeon).", "r²SCAN single point, 3 runs (8 atoms, spin-polarised): from 36 s (80 k-points) to 79 s (324 k-points, light settings) on 4 vCPUs (Intel Xeon), summing to 3.0 min.", "r²SCAN single point, 3 runs (16 atoms, 240 k-points, spin-polarised, light settings): 93 s to 5.7 min each on 16 vCPUs (Intel Xeon), summing to 9.3 min.", "r²SCAN relaxation, 4 runs (spin-polarised): from 27 s (8 atoms, 378 k-points, 8 steps) to 53 s (8 atoms, 288 k-points, 11 steps) on 16 vCPUs (Intel Xeon), summing to 2.4 min.", "r²SCAN single point, 15 runs (8 atoms, light settings): from 19 s (420 k-points) to 1.7 min (420 k-points, spin-polarised) on 4 vCPUs (Intel Xeon), summing to 10 min.", "r²SCAN single point, 18 runs (spin-polarised): from 19 s (8 atoms, 800 k-points) to 1.8 min (16 atoms, 240 k-points, light settings) on 16 vCPUs (Intel Xeon), summing to 13 min.", "r²SCAN relaxation (16 atoms, 180 k-points, spin-polarised, 6 steps): 5.9 min on 16 vCPUs (Intel Xeon).", "r²SCAN single point with band energies (8 atoms, 800 k-points, bands at 345 k-points, spin-polarised): 43 s on 16 vCPUs (Intel Xeon).", "Together these used 9.3 vCPU-hours."]}}